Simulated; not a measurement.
{"material": "amorphous Zr₂Al₂O₇", "defect": "C in place of O", "method": "These results are calculated by density functional theory, in the hybrid HSE06 unless a key names another functional. The film is modelled by 6 periodic cells, with no surface, which were chosen from 8 for a low energy and a wide gap. First the learned potential PET-MAD-S 1.6 quenched them from the melt at about 60 K/ps, with springs to keep hot anions from pairing. r²SCAN then aged each by keeping whichever of over 100 local disturbances lowered it, and r²SCAN+rVV10 relaxed it to zero stress. Plain r²SCAN then relaxed its atoms once more. Each site is a random O atom of a cell. The film only relaxes about the defect, and isn't melted or annealed with it, so an impurity that was there during growth may be bonded otherwise. Our plane-wave PAW DFT code relaxed each charge at fixed volume and spin, first in r²SCAN (500 eV) from distorted starts and from the neighbouring charges' structures, and then in HSE06 (450 eV) from the best of those, at Γ. Spin–orbit coupling and zero-point motion are left out. Charged cells have Kumagai and Oba's correction, and vertical levels that of Gake et al., both in our own code, with the film's dielectric constants from perturbation theory in r²SCAN, at Γ in one to three of its cells.", "known_error": "In our tests, mostly on vacancies, H and main-group guests in oxides and nitrides, a site's thermodynamic level in HSE06 moved by 0.05 eV in VASP at the same structures (root mean square), by 0.2 in a cell four times as large, and by 0.2 with 60% more starts, which moved a mean of six sites by 0.1. Most hardly moved, and a few by 1 eV or more. Those starts moved HSE06's vertical levels by 0.4 eV, and formation energies in both HSE06 and r²SCAN by 0.2, apart from two sites in Si₃N₄. Where we compared them, HSE06's gaps of such cells lay from about 1.5 eV under measured ones (SiO₂ and AlN) to about 1 over (Nb₂O₅), so whether a level near an edge is in a real film's gap isn't settled.", "check_against_measurements": "In HSE06, eleven vertical levels in amorphous oxides were 0.9 eV from measured absorption, photoemission and detrapping energies (root mean square), which misses our bar of 0.6, though an absorption also has the attraction that these leave out. The error in a change was 1.2 eV, against 2.1 for predicting none. HSE06's thermodynamic levels in two silicate glasses failed against redox potentials in melts: under 80% of pairs were in order, and changes were worse than predicting none. A melt compensates each charge and these cells don't, and the errors follow the defect's charge, by about 1 eV for each unit.", "definitions": "A level is the Fermi level at which two relaxed charges are equal in energy, whatever barrier lies between them. A vertical level keeps the atoms of its first charge, and has no attraction between electron and hole. Each method's edges are its own highest filled and lowest empty levels of the same cell with nothing added. They can be tail states, and they and the film's own traps can lie on the miscoordinated atoms that a fast quench leaves. U is the level at which a charge gains an electron less that at which it loses one. It is given only at sites where every carrier is on or beside the defect, so its mean needn't be the difference of the mean levels. A carrier counts as spread if under about half of it lies in a sphere of 15 atoms' volume. So small a cell can't hold a shallow, hydrogen-like state. A state with no unpaired electron is spin-restricted. Each method has its own state of each charge, which is the lowest that it found, except that one with a spread carrier has to be 0.7 eV lower to count, and one with a carrier trapped elsewhere 0.5 eV. Charges that weren't tried can be lower, as the film itself can trap further carriers. A bond is any contact within 0.45 Å of the covalent radii's sum that no third atom bridges at over 80°. Formation energies have the Fermi level at the method's own valence edge, and exchange atoms with graphite and O₂ molecules. They leave out what the glass itself gained, where undoing the defect shows a gain. An atom's spin or share is that in its Voronoi cell.", "charges_tried": ["+2", "+1", "0", "−1", "−2"], "site": "1 of 6", "place_angstrom": [1.32, 1.43, 8.67], "bonds_of_the_O_that_was_there_in_r2scan": "Zr at 1.97, Zr at 2.21, Zr at 2.22 Å", "the_host_cells_atoms_by_number_of_bonds_in_r2scan": {"Al": {"4": 6, "5": 12, "6": 2}, "O": {"3": 49, "4": 20, "5": 1}, "Zr": {"5": 1, "6": 5, "7": 11, "8": 3}}, "structure_before_relaxing_made_from_the_r2scan_host": {"lattice_angstrom": [[10.687, 0.014, -0.02], [0.013, 10.925, -0.003], [-0.019, -0.003, 10.468]], "positions_angstrom": {"Al1": [6.76, 8.61, 7.38], "Al2": [6.93, 5.65, 7.02], "Al3": [1.57, 10.05, 5.78], "Al4": [-0.47, 3.11, 3.59], "Al5": [4.49, 10.68, 9.73], "Al6": [6.2, 10.56, 2.06], "Al7": [4.22, 9.47, 6.69], "Al8": [9.28, 9.75, 7.52], "Al9": [1.66, 5.19, 5.63], "Al10": [7.29, 9.53, 4.71], "Al11": [7.59, 9.87, 10.31], "Al12": [4.49, 6.7, 8.56], "Al13": [7.41, 6.09, 4.16], "Al14": [9.52, 4.32, 1.08], "Al15": [3.92, 2.64, 0.07], "Al16": [1.07, 5.98, 2.55], "Al17": [9.47, 0.79, 5.26], "Al18": [6.32, 3.26, 4.87], "Al19": [4.49, 6.58, 5.16], "Al20": [0.92, 8.93, 2.6], "O21": [3.4, 10.61, 5.44], "O22": [5.0, 8.1, 7.64], "O23": [8.96, 2.8, 2.08], "O24": [4.42, 8.3, 1.84], "O25": [9.03, 2.48, 4.87], "O26": [7.28, 6.44, 2.33], "O27": [1.85, 5.67, 0.85], "O28": [8.64, 0.37, 6.73], "O29": [8.76, 5.89, 5.44], "O30": [1.59, 9.46, 4.12], "O31": [7.3, 7.07, 8.02], "O32": [1.84, 4.18, 7.26], "O33": [-0.1, 4.56, 2.58], "O34": [3.35, 9.39, 9.82], "O35": [4.6, 3.74, 5.22], "O36": [5.9, 10.43, 0.28], "O37": [7.5, 9.87, 8.48], "O38": [0.56, 0.66, 5.73], "O39": [7.86, 1.96, 8.69], "O40": [0.34, 3.85, 5.24], "O41": [8.67, 10.65, 4.12], "O42": [4.57, 6.05, 3.49], "O43": [3.37, 0.95, -0.08], "O44": [6.15, 1.55, 5.48], "O45": [7.76, 4.23, 10.83], "O46": [3.23, 2.04, 6.56], "O47": [9.56, 6.17, 0.76], "O48": [4.72, 6.81, 10.28], "O49": [3.39, 5.73, 6.22], "O50": [5.83, 9.82, 3.61], "O51": [10.38, 10.58, 8.75], "O52": [10.85, 1.46, 3.15], "O53": [6.22, 6.38, 5.51], "O54": [2.86, 2.98, 1.46], "O55": [3.83, 11.28, 2.9], "O56": [-0.14, 3.57, 10.28], "O57": [8.04, 7.96, 3.96], "O58": [2.02, 7.59, 2.29], "O59": [8.65, 0.41, 0.11], "O60": [5.28, 2.63, 3.27], "O61": [5.44, 5.22, 8.05], "O62": [10.5, 7.3, 3.24], "O63": [6.11, 9.84, 6.15], "O64": [4.06, 8.25, 5.14], "O65": [10.73, 9.19, 6.3], "O66": [0.7, 6.62, 6.08], "O67": [2.1, 5.26, 3.86], "O68": [5.67, 2.58, 10.62], "O69": [5.45, 2.52, 7.94], "O70": [8.13, 8.13, -0.07], "O71": [1.08, 8.46, 9.91], "O72": [8.28, 4.87, 8.16], "O73": [7.13, 3.94, 6.31], "O74": [0.46, 0.96, 0.63], "O75": [10.11, 9.51, 1.95], "O76": [4.85, 10.79, 8.02], "O77": [7.09, 1.13, 2.26], "O78": [2.7, 6.63, 8.82], "O79": [5.02, 4.55, 1.55], "O80": [10.09, 2.78, 7.62], "O81": [0.17, 5.92, 8.7], "O82": [8.25, 8.75, 6.21], "O83": [7.69, 9.65, 1.75], "O84": [3.33, 3.76, 9.31], "O85": [1.99, 10.05, 1.59], "O86": [2.6, 2.41, 3.89], "O87": [2.4, 9.23, 7.21], "O88": [7.17, 4.32, 3.7], "O89": [9.74, 8.08, 8.17], "Zr90": [3.94, 3.85, 7.23], "Zr91": [2.01, 1.23, 2.18], "Zr92": [6.78, 3.53, 9.09], "Zr93": [1.47, 4.69, 9.6], "Zr94": [6.59, 0.8, 7.35], "Zr95": [9.14, 0.49, 2.08], "Zr96": [9.2, 3.98, 6.33], "Zr97": [3.71, 4.08, 3.12], "Zr98": [3.67, 9.29, 3.45], "Zr99": [9.92, 1.6, 9.38], "Zr100": [9.8, 7.68, 5.22], "Zr101": [2.82, 7.72, 0.36], "Zr102": [8.96, 6.59, 9.25], "Zr103": [1.26, 2.2, 6.86], "Zr104": [5.43, 6.49, 1.69], "Zr105": [4.16, 1.43, 4.74], "Zr106": [1.51, 10.52, 9.91], "Zr107": [8.81, 7.86, 1.89], "Zr108": [6.8, 3.1, 1.9], "Zr109": [1.06, 7.73, 7.9], "C110": [1.32, 1.43, 8.67]}}, "gap_in_hse06_ev": 5.54, "gap_in_r2scan_ev": 4.32, "levels": [{"charges": "+2/+1", "above_valence_edge_in_hse06_ev": 2.67, "below_conduction_edge_in_hse06_ev": 2.87, "above_valence_edge_in_r2scan_ev": 1.83}, {"charges": "+1/0", "above_valence_edge_in_hse06_ev": 2.64, "below_conduction_edge_in_hse06_ev": 2.9, "above_valence_edge_in_r2scan_ev": 1.83}, {"charges": "0/−1", "above_valence_edge_in_hse06_ev": 4.33, "below_conduction_edge_in_hse06_ev": 1.21, "above_valence_edge_in_r2scan_ev": 3.29}, {"charges": "−1/−2", "above_valence_edge_in_hse06_ev": 3.73, "below_conduction_edge_in_hse06_ev": 1.81, "above_valence_edge_in_r2scan_ev": 2.93}, {"charges": "+2/0", "above_valence_edge_in_hse06_ev": 2.65, "below_conduction_edge_in_hse06_ev": 2.89, "above_valence_edge_in_r2scan_ev": 1.83}, {"charges": "0/−2", "above_valence_edge_in_hse06_ev": 4.03, "below_conduction_edge_in_hse06_ev": 1.51, "above_valence_edge_in_r2scan_ev": 3.11}], "vertical_levels": [{"from_charge": "+2", "to_charge": "+1", "above_valence_edge_in_hse06_ev": 4.15, "below_conduction_edge_in_hse06_ev": 1.39}, {"from_charge": "+1", "to_charge": "+2", "above_valence_edge_in_hse06_ev": 1.19, "below_conduction_edge_in_hse06_ev": 4.36}, {"from_charge": "+1", "to_charge": "0", "above_valence_edge_in_hse06_ev": 3.76, "below_conduction_edge_in_hse06_ev": 1.78}, {"from_charge": "0", "to_charge": "+1", "above_valence_edge_in_hse06_ev": 1.52, "below_conduction_edge_in_hse06_ev": 4.02}, {"from_charge": "0", "to_charge": "−1", "above_valence_edge_in_hse06_ev": 5.71, "below_conduction_edge_in_hse06_ev": -0.17, "notes_on_hse06": ["Here it lies within the conduction band."]}, {"from_charge": "−1", "to_charge": "0", "above_valence_edge_in_hse06_ev": 2.02, "below_conduction_edge_in_hse06_ev": 3.52}, {"from_charge": "−1", "to_charge": "−2", "above_valence_edge_in_hse06_ev": 4.87, "below_conduction_edge_in_hse06_ev": 0.67}, {"from_charge": "−2", "to_charge": "−1", "above_valence_edge_in_hse06_ev": 2.62, "below_conduction_edge_in_hse06_ev": 2.92}], "u_by_charge_in_hse06_ev": {"+1": -0.03, "0": 1.69, "−1": -0.6}, "states_in_hse06": [{"charge": "+2", "unpaired_electrons": 2, "carriers": "on or beside the defect", "lowest_of_the_charges_tried_at_fermi_levels": "below 2.65 eV", "formation_energy_in_r2scan_ev": 3.62, "correction_included_in_hse06_ev": 0.34, "bonds_of_the_added_C": "O at 1.27, Al at 2.06, Al at 2.29 Å", "new_bonds_between_anions": ["O43–C110 at 1.27 Å"], "atoms_with_most_spin": [{"atom": "C110", "spin": 0.98}, {"atom": "O43", "spin": 0.4, "from_the_added_atom_angstrom": 1.3, "bonds": "C at 1.27, Zr at 2.22 Å"}, {"atom": "Zr106", "spin": 0.1, "from_the_added_atom_angstrom": 2.5, "bonds": "O at 2.02, O at 2.11, O at 2.13, O at 2.13, O at 2.14, O at 2.22 Å"}, {"atom": "Al5", "spin": 0.1, "from_the_added_atom_angstrom": 2.1, "bonds": "O at 1.73, O at 1.74, O at 1.75, C at 2.06 Å"}], "other_minima": [{"uncorrected_energy_over_this_in_hse06_ev": 0.06, "unpaired_electrons": 2}, {"uncorrected_energy_over_this_in_hse06_ev": 0.23, "unpaired_electrons": 0}], "unpaired_electrons_tried_in_either_method": [0, 2], "starts": {"HSE06": 3, "r²SCAN": 17}, "largest_force_ev_per_angstrom": 0.01, "relaxed_positions_of_atoms_that_moved_over_0.15_angstrom": {"Al4": [-0.61, 3.17, 3.55], "Al9": [1.73, 5.33, 5.65], "Al15": [4.02, 3.19, 0.36], "O34": [3.26, 9.46, 9.97], "O43": [2.16, 1.26, -1.29], "O51": [10.52, 10.78, 8.68], "O54": [2.81, 2.99, 1.66], "O55": [3.72, 11.37, 2.97], "O79": [4.77, 4.54, 1.48], "O80": [10.41, 2.65, 7.51], "O84": [3.34, 3.93, 9.37], "O85": [1.91, 10.12, 1.75], "O86": [2.47, 2.43, 4.16], "O89": [9.76, 8.21, 8.3], "Zr91": [1.9, 1.28, 2.29], "Zr97": [3.68, 4.1, 3.27], "Zr103": [1.33, 2.39, 6.14], "Zr106": [1.35, 10.37, 10.17], "C110": [3.07, 1.25, 10.04]}}, {"charge": "+1", "unpaired_electrons": 1, "carriers": "on or beside the defect", "formation_energy_in_r2scan_ev": 5.45, "correction_included_in_hse06_ev": 0.1, "bonds_of_the_added_C": "O at 1.42, Zr at 2.20, Zr at 2.31, Zr at 2.37 Å", "new_bonds_between_anions": ["O51–C110 at 1.41 Å"], "atoms_with_most_spin": [{"atom": "C110", "spin": 0.59}, {"atom": "O51", "spin": 0.11, "from_the_added_atom_angstrom": 1.4, "bonds": "C at 1.42, Al at 2.10, Zr at 2.21, Zr at 2.22 Å"}, {"atom": "Zr99", "spin": 0.11, "from_the_added_atom_angstrom": 2.4, "bonds": "O at 2.12, O at 2.12, O at 2.12, O at 2.17, O at 2.19, O at 2.22, C at 2.37 Å"}], "other_minima": [{"uncorrected_energy_over_this_in_hse06_ev": 0.25, "unpaired_electrons": 1}], "unpaired_electrons_tried_in_either_method": [1, 3], "starts": {"HSE06": 2, "r²SCAN": 15}, "largest_force_ev_per_angstrom": 0.006, "relaxed_positions_of_atoms_that_moved_over_0.15_angstrom": {"O30": [1.61, 9.32, 4.19], "O51": [10.67, 10.77, 8.59], "O59": [8.77, 0.35, 0.03], "O85": [2.02, 10.11, 1.77], "O89": [9.77, 8.23, 8.3], "Zr99": [9.91, 1.76, 9.43], "Zr103": [1.2, 2.24, 6.63], "Zr106": [1.57, 10.43, 10.11], "C110": [1.04, 0.71, 8.35]}}, {"charge": "0", "unpaired_electrons": 0, "carriers": "on or beside the defect", "lowest_of_the_charges_tried_at_fermi_levels": "above 2.65 eV and below 4.03 eV", "formation_energy_in_r2scan_ev": 7.28, "bonds_of_the_added_C": "O at 1.50, Zr at 2.14, Zr at 2.16, Zr at 2.23 Å", "new_bonds_between_anions": ["O51–C110 at 1.50 Å"], "unpaired_electrons_tried_in_either_method": [0, 2], "starts": {"HSE06": 1, "r²SCAN": 14}, "largest_force_ev_per_angstrom": 0.02, "relaxed_positions_of_atoms_that_moved_over_0.15_angstrom": {"O30": [1.62, 9.33, 4.2], "O38": [0.54, 0.64, 5.57], "O51": [10.55, 10.69, 8.64], "O85": [2.02, 10.11, 1.78], "O87": [2.44, 9.08, 7.15], "Zr106": [1.54, 10.45, 10.07], "C110": [0.96, 0.72, 8.37]}}, {"charge": "−1", "unpaired_electrons": 1, "carriers": "on or beside the defect", "formation_energy_in_r2scan_ev": 10.57, "correction_included_in_hse06_ev": 0.12, "bonds_of_the_added_C": "Zr at 2.06, Zr at 2.16, Zr at 2.25 Å", "atoms_with_most_spin": [{"atom": "C110", "spin": 0.63}, {"atom": "O51", "spin": 0.12, "from_the_added_atom_angstrom": 2.3, "bonds": "Al at 1.83, Zr at 2.12, Zr at 2.17 Å"}], "unpaired_electrons_tried_in_either_method": [1], "starts": {"HSE06": 1, "r²SCAN": 12}, "largest_force_ev_per_angstrom": 0.044, "relaxed_positions_of_atoms_that_moved_over_0.15_angstrom": {"O24": [4.3, 8.22, 1.9], "O30": [1.63, 9.32, 4.19], "O58": [1.84, 7.54, 2.14], "O85": [2.01, 10.1, 1.76], "C110": [1.37, 1.18, 8.64]}}, {"charge": "−2", "unpaired_electrons": 0, "lowest_of_the_charges_tried_at_fermi_levels": "above 4.03 eV", "formation_energy_in_r2scan_ev": 13.5, "correction_included_in_hse06_ev": 0.45, "bonds_of_the_added_C": "Zr at 1.98, Zr at 2.12, Zr at 2.19 Å", "unpaired_electrons_tried_in_either_method": [0], "starts": {"HSE06": 1, "r²SCAN": 9}, "largest_force_ev_per_angstrom": 0.025, "relaxed_positions_of_atoms_that_moved_over_0.15_angstrom": {"Al16": [0.97, 5.91, 2.44], "O24": [4.2, 8.17, 1.92], "O27": [1.86, 5.52, 0.73], "O29": [8.65, 5.93, 5.56], "O30": [1.67, 9.3, 4.16], "O40": [0.24, 3.98, 5.15], "O58": [1.68, 7.52, 2.03], "O62": [10.36, 7.13, 3.33], "O74": [0.39, 0.88, 0.77], "Zr93": [1.41, 4.46, 9.51], "Zr101": [2.74, 7.6, 0.27], "C110": [1.35, 1.5, 8.81]}}]}